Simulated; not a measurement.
{"formula": "KBa2AcS4", "space_group": "P2/m", "property": "orbital make-up of the electronic states", "method": {"name": "r²SCAN+rVV10, with Löwdin's projections of the states", "program": "our DFT code", "known_error": "In our tests on 61 crystals, our DFT code and VASP agreed within 0.05 eV on a centre and 1 point on a share nine times in ten, but another choice of orbitals often changes a share by 10 to 60% of itself, and typically moves a centre by 0.1 eV, or by 0.3 for an early metal's d and 0.7 for a metal's p."}, "notes": ["Our DFT code projects the states on free atoms' orbitals, made orthogonal by Löwdin's method, and our own script averages over energy, so counts and shares are approximate.", "A shell's centre is the mean energy of the middle 80% of its filled states, over all its element's atoms, and its marks are the means around their 10% and 90% points. Its count includes its share of the bonds, so a formally empty shell has one too.", "Energies are from the valence-band top, and states are counted down to −12 eV, or −17 for K 3p, Ba 5p, Ac 6d and S 3p. A shell may have gaps between its marks, so its centre is a mean and needn't be a level. Weight in a distant band can pull a mark far out, and the centre too.", "The shares of the highest filled and the lowest empty state are means over any states that are degenerate with them. Those within 0.3 eV can differ, since a flatter band nearby can outweigh that state.", "The rest of the states lies in shells that aren't named, such as most elements' outer s, or in no orbital, as between the atoms. Most metals' empty p shells aren't projected on, so their neighbours' counts and shares take in part of that weight.", "The empty d shell of Ba is projected on for the shares, and not for the counts.", "The d shells of Ba and Ac are wide enough to take in part of the neighbours' states, so their weight in the filled states can be too high.", "The f shell of Ac is empty in the free atom, so its count is mixed in from other states, and its weight in the filled states depends much on the projection.", "These states are calculated without spin–orbit coupling, which would split Ba 5p.", "The remaining notes are on the crystal's structure and ground state.", "The gap in r²SCAN+rVV10 is typically 20 to 30% too narrow, by our tests."], "structure": {"cell": {"a": 7.671, "b": 4.467, "c": 7.686, "beta": 108.76}, "sites": [["K", "1a", 0, 0, 0], ["Ba", "1e", 0.5, 0.5, 0], ["Ba", "1g", 0.5, 0, 0.5], ["Ac", "1f", 0, 0.5, 0.5], ["S", "2m", 0.2363, 0, 0.735], ["S", "2n", 0.2472, 0.5, 0.2665]], "relaxed_in": "r²SCAN+rVV10", "starting_structure": "a calculated one from the Alexandria database"}, "values": {"filled_shells": {"K 3p": {"electrons_per_atom": 6.0, "centre_eV": -12.24, "lower_mark_eV": -12.4, "upper_mark_eV": -11.9}, "Ba 5p": {"electrons_per_atom": 6.0, "centre_eV": -11.88, "lower_mark_eV": -12.7, "upper_mark_eV": -10.3}, "Ac 6d": {"electrons_per_atom": 1.8, "centre_eV": null, "lower_mark_eV": null, "upper_mark_eV": -0.9}, "Ac 5f": {"electrons_per_atom": 0.5, "centre_eV": -2.12, "lower_mark_eV": -10.4, "upper_mark_eV": -0.4}, "S 3p": {"electrons_per_atom": 5.2, "centre_eV": -1.15, "lower_mark_eV": -2.1, "upper_mark_eV": -0.4}}, "shares_within_0.3_eV_of_the_valence_band_top_percent": {"S 3p": 90, "Ba 5d": 3, "Ac 6d": 2, "Ac 5f": 2, "the rest": 4}, "shares_within_0.3_eV_of_the_conduction_band_bottom_percent": {"Ba 5d": 49, "Ac 6d": 44, "S 3p": 2, "Ac 5f": 1, "the rest": 4}, "shares_of_the_highest_filled_state_percent": {"S 3p": 94, "Ac 5f": 2, "the rest": 3}, "shares_of_the_lowest_empty_state_percent": {"Ba 5d": 52, "Ac 6d": 44, "S 3p": 1, "the rest": 3}}, "ground_state": {"method": "r²SCAN+rVV10", "program": "our DFT code", "energy_above_hull_meV_per_atom": 42, "magnetic_order": "none"}, "notes_on_the_results": {"notes": ["Part of Ac 6d lies far down, among the s bands, which pull its lower mark down to −11.4 eV, and can pull its centre too, which comes out at −3.19 eV, so neither is given as a value.", "The highest energy at which K 3p holds most of the states is −12.15 eV, and the next band begins 0.15 eV above that. The highest energy at which Ba 5p holds most of the states is −11.20 eV, with no empty range between that and the next filled states."]}, "run_times": {"this_property": ["Our DFT code, r²SCAN+rVV10 single point with density of states, 2 runs (8 atoms, 96 k-points, 832-point k-mesh for the density of states): 35 s each on 16 vCPUs (Intel Xeon).", "Of these, the runs added for the analysis of the shells (methods run: r²SCAN+rVV10) used 9.3 vCPU-minutes.", "Of these, the runs added for the analysis of the band edges (methods run: r²SCAN+rVV10) used 9.3 vCPU-minutes.", "A calculation may also rest on runs that weren't added for it."]}}